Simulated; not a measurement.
{"formula": "PaCuGeO", "space_group": "P4/nmm", "property": "optical response and colour of a metal", "method": {"name": "r²SCAN", "program": "dft", "known_error": "In our tests on 21 metals, its reflectance near 633 nm missed the measured one by 4 percentage points in the median, but by 19 to 28 in copper, TiN and AuAl₂, and in an earlier test by 38 in VN."}, "notes": ["The spectrum is that of independent particles, without local fields or spin–orbit coupling. The free electrons' damping isn't calculated, but taken as 0.1 eV. The transitions between bands are smeared by 0.1 eV, and their lifetimes, which would smooth peaks and dips, are left out.", "A reflectance is a flat surface's at normal incidence, and the colour is that of its mirror reflection in daylight. They and ε are means over polarisations. The film is free-standing and has that mean ε, and the sunlight is AM1.5G. The sphere is far smaller than the wavelength, and a value for a range is a mean over photon energy.", "r²SCAN puts the filled d bands of Cu too high, so any transitions from them begin too low, in a true metal by some tenths of an eV. Correlation, which makes the electrons of a narrow f band heavier, is left out, so the real plasma energies are probably lower. r²SCAN misplaces the f levels of Pa, so the transitions from or to them are unreliable.", "The remaining notes are on the crystal's structure and ground state.", "Few compounds of Pa have been made, so a missing competing phase is likelier than usual.", "DFT can miss strong correlation in the 5f bands of protactinium, so the real states at the Fermi level may be quite different.", "r²SCAN puts Cu's and Ag's filled d levels too high, so such a compound's gap is typically 0.6 to 1.1 eV too narrow, and can close."], "caution": "Some of these results are doubtful; see the notes after them.", "structure": {"origin_choice": 2, "cell": {"a": 3.884, "c": 8.132}, "sites": [["Pa", "2c", 0.25, 0.25, 0.3364], ["Cu", "2a", 0.75, 0.25, 0], ["Ge", "2c", 0.25, 0.25, 0.8215], ["O", "2b", 0.75, 0.25, 0.5]], "relaxed_in": "r²SCAN", "starting_structure": "a calculated one from the Alexandria database"}, "values": {"unscreened_plasma_energy_of_free_electrons_eV": null, "polarisation_of_plasmon_and_onset": "none, as they are those of the mean ε", "lowest_plasmon_eV": null, "interband_onset_eV": null, "reflectance_percent": {"450 nm": 38, "550 nm": 52, "633 nm": 59, "650 nm": 60}, "permittivity_at_633_nm": {"ε1": -5.6, "ε2": 17}, "interband_ε2": {"0.5 eV": 20, "0.75 eV": 28, "1 eV": 46, "1.25 eV": 38, "1.5 eV": 37, "2 eV": 15, "3 eV": 6.9, "5 eV": 6.8}, "plasmonic_quality_−ε1/ε2_at_633_nm": 0.34, "colour_CIELAB": {"L*": 78, "a*": -3, "b*": 13, "C*": 13}, "sunlight_absorbed_by_an_opaque_piece_percent": 45, "daylight_through_a_10_nm_film_percent": 31, "width_of_hyperbolic_range_eV": 0.0, "absorption_of_a_small_sphere_in_water_um2_per_um3": {"400 to 700 nm": 24, "700 to 1350 nm": 3.8}, "mean_interband_ε2_from_800_to_2500_nm": 35}, "ground_state": {"method": "r²SCAN", "program": "dft", "energy_above_hull_meV_per_atom": 0, "magnetic_order": "none"}, "notes_on_the_results": {"notes": ["In this method it is a semimetal, whose few free carriers depend on how the Fermi level is smeared. Their plasma energy comes out about 1.3 eV (1.5 across c and 0.9 along c), which is too rough to count as a value, and the plasmon gets none either.", "Up to 8 eV, the mean ε₂ of the transitions between bands has local peaks of 46 at 1.0 eV and 12 at 4.5 eV. It is already over 1 at 0.3 eV, the lowest energy that is looked at, so no onset is given.", "At 633 nm, by axis, ε is −2.5 + 17i across c and −12 + 16i along c. Depending on the polarisation, it reflects 54% across c and 68% along c, a contrast of 14 points.", "Between 0.5 and 5 eV, a small sphere of it in water absorbs with its most prominent peak at 2.67 eV, where its cross-section for each volume is 40 μm² per μm³ and ε is −2.2 + 4.7i for the polarisation that absorbs most. By 5 eV that cross-section has risen further, to 51. The sphere's plasmon needs ε₁ near −3.5 and a small ε₂.", "From 6.10 eV to 6.57 eV, ε₁ is negative for one polarisation and positive for another, and that is the widest of several such stretches. But to count as hyperbolic it has to be larger in size than ε₂ in both, and no such range is 0.05 eV wide. Within that stretch it comes nearest at 6.36 eV, where ε is −0.52 + 6.6i across c and 2.9 + 7.6i along c."]}, "run_times": {"this_property": ["r²SCAN single point with independent-particle optics (8 atoms, 486 k-points, 115 bands, k·p interpolation between the k-points): 80 s on 4 vCPUs (Intel Xeon)."]}}